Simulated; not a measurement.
{"formula": "Ba6AgSi2", "space_group": "Immm", "property": "Bader charges", "method": {"name": "r²SCAN, with Bader's analysis of the density", "program": "our DFT code", "known_error": "In our tests on over 100 crystals, our DFT code's and VASP's mean charges of an element differed by 0.01 e in the median, and by about 0.3 e at most, in perchlorates, where our DFT code's match a calculation with all the electrons."}, "notes": ["Sites are numbered by element in the order of the structure's list, and are given only where an element's atoms differ by 0.05 e or more.", "A Bader charge is not an oxidation state: in a salt it's usually smaller, and in an alloy it also counts how the atoms share the space.", "Our own script averages the atoms' charges, and gives any maximum of the density on a bond between two like atoms of a non-metal or metalloid to those atoms.", "The remaining notes are on the crystal's structure and ground state.", "r²SCAN can give a metal moments that are too large, or that the real one lacks, and can choose the wrong order."], "caution": "Some of these results are doubtful; see the notes after them.", "values": {"mean_charges_e": null}, "structure": {"cell": {"a": 11.226, "b": 11.553, "c": 11.841}, "sites": [["Ba", "8l", 0, 0.3119, 0.3195], ["Ba", "8m", 0.1961, 0, 0.2176], ["Ba", "8n", 0.1818, 0.2945, 0], ["Ag", "2a", 0, 0, 0], ["Ag", "2c", 0.5, 0.5, 0], ["Si", "4e", 0.3874, 0, 0], ["Si", "4j", 0.5, 0, 0.3969]], "relaxed_in": "r²SCAN", "starting_structure": "a calculated one from the Alexandria database"}, "ground_state": {"method": "r²SCAN", "program": "our DFT code", "energy_above_hull_meV_per_atom": 71, "magnetic_order": "ferromagnetic"}, "notes_on_the_results": {"notes": ["A run for this analysis departs from the ground state's: a moment differs by 0.21 μB. So one of the two isn't converged, or they are in different states. For that reason its figures, which follow, don't count as the crystal's values.", "Bader charges, in e, as each element's mean: Ba +0.85, Ag −1.62 and Si −1.61.", "The density has maxima away from the nuclei, whose 0.27 electrons per formula unit belong to no atom.", "Where an element's atoms differ, their charges by site are: Ba1 +0.93, Ba2 +0.66, Ba3 +0.95, Ag1 −1.69 and Ag2 −1.54.", "The atoms' regions have mean volumes, in Å³, of: Ba 39.8, Ag 59.7 and Si 39.9."]}, "run_times": {"this_property": ["Our DFT code, r²SCAN single point with Bader charges, 2 runs (18 atoms, 108 k-points, spin-polarised): 1.9 to 2.0 min each on 16 vCPUs (AMD EPYC)."]}}